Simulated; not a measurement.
{"material": "amorphous Al₂Ti₂O₇ on 4H-SiC", "family": "amorphous insulators on GaN and silicon carbide", "design": {"channel": "4H-SiC", "host": "Ti", "guest": "Al", "share": 0.5, "nitrogen": 0}, "what": "one periodic stack of amorphous Al₂Ti₂O₇ and 4H-SiC(0001), with two interfaces", "formula": "Al20Ti20C120H24O82Si120", "method": "Quenched from the melt with the learned potential PET-MAD, and partly relaxed in r²SCAN with the channel's inner planes held. The barriers use this stack's line-up, HSE06 edges for the channel, and dielectric-dependent PBE0 edges for the vibrating glass. The channel is two mirrored halves, whose backs are capped with hydrogen and face each other across a gap.", "check_against_measurements": {"summary": "Barriers for holes were compared with 18 photoemission values from three groups, mostly of simple oxides on GaN. A change of insulator within one group's values was 0.63 eV off, against 1.03 eV for predicting no change, but among the metal oxides alone it was hardly better than predicting no change. Barriers for electrons failed the same check (1.6 eV off, no better than no change), and oxynitrides, the interface's own dipole and the other properties are unchecked.", "properties": {"barrier for holes": {"bar": "missed, with an error in a change of 0.63 eV, where 0.5 was allowed and predicting no change gives 1.03", "least_change_taken_as_resolved": "0.65 eV"}}, "failed": {"barrier for electrons": "an error in a change of 1.63 eV, against a bar of 0.50 and 1.60 for predicting no change"}}, "known_limit": "Against 12 measured cases on GaN and SiC, ten of this method's conduction edges were within about 0.8 eV, as often high as low. MgO's was about 3 eV too low, and that of an oxide of Al and Ti 1.5 eV too high. So a change in the barrier for electrons between insulators was no better than predicting none.", "caveats": ["By our own rule, a cell is partly crystallised if its cations' strongest Bragg peak is over half a perfect crystal's. Glassy ones have 0.15 to 0.4 of it, and some lie between.", "The hybrid's gaps of these glasses can miss those of real films by about 2 eV either way. Silica's is 9.9 eV against a measured 8.9 (Afanas'ev and Stesmans, 2000), and MgO's barriers on GaN are 2.3 eV for holes and 0.1 for electrons, against a measured 1.2 and 2.8 (Supardan and colleagues, 2019)."], "why_null": "On GaN, this method put the conduction edge about 3 eV too low for MgO, and 1.5 eV too high for an oxide of Al and Ti, so it gives no barrier for electrons for insulators like those.", "against_photoemission": "This very pair wasn't compared. In the check's Al₂O₃ on 4H-SiC, the insulator's conduction edge over the channel's valence edge is 0.82 eV below one group's measured value, and the barrier for holes is 0.71 eV above one group's measured value. In the check's Al₂Hf₂O₇ on 4H-SiC, the insulator's conduction edge over the channel's valence edge is 0.24 eV below one group's measured value, and the barrier for holes is 1.01 eV above one group's measured value. This design may miss by another amount.", "quench_ps": 13.8, "partly_crystallised": false, "strongest_bragg_peak_of_the_cations": 0.293, "barriers_ev": {"electrons": null, "holes": 2.79}, "r2scan_gap_at_one_k_point_ev": 1.207, "largest_force_left_ev_angstrom": 0.074, "structure_from_learned_potential": {"lattice_angstrom": [[9.228, 5.328, 0.0], [-9.228, 5.328, 0.0], [0.0, 0.0, 44.973]], "sites_fractional": [["Si", 0.0016, 0.5093, 0.61], ["Si", 0.1677, 0.8412, 0.6105], ["Si", 0.0035, 0.0126, 0.6105], ["Si", 0.1723, 0.3419, 0.6096], ["Si", 0.3306, 0.6696, 0.6102], ["Si", 0.3327, 0.1746, 0.6099], ["Si", 0.5021, 0.5118, 0.6091], ["Si", 0.6695, 0.8439, 0.6079], ["Si", 0.5025, 0.0099, 0.61], ["Si", 0.6696, 0.3399, 0.6084], ["Si", 0.8331, 0.6712, 0.6096], ["Si", 0.8351, 0.174, 0.6085], ["C", 0.1674, 0.6742, 0.5956], ["C", 0.335, 0.0072, 0.5959], ["C", 0.1676, 0.174, 0.5947], ["C", 0.3352, 0.5063, 0.5945], ["C", 0.4992, 0.8397, 0.5962], ["C", 0.5025, 0.3419, 0.5963], ["C", 0.6691, 0.675, 0.595], ["C", 0.8364, 0.0081, 0.5947], ["C", 0.6685, 0.1732, 0.5946], ["C", 0.8343, 0.5061, 0.5945], ["C", 0.9998, 0.841, 0.5967], ["C", 0.0037, 0.3412, 0.5962], ["Si", 0.1667, 0.6679, 0.5539], ["Si", 0.3335, 0.001, 0.554], ["Si", 0.1665, 0.1677, 0.5535], ["Si", 0.3334, 0.5007, 0.5533], ["Si", 0.4992, 0.8343, 0.5539], ["Si", 0.5002, 0.3348, 0.5538], ["Si", 0.6671, 0.6678, 0.5533], ["Si", 0.8343, 0.0014, 0.5532], ["Si", 0.6668, 0.1676, 0.5532], ["Si", 0.8336, 0.5011, 0.5533], ["Si", 0.9999, 0.8347, 0.5542], ["Si", 0.0009, 0.3348, 0.5539], ["C", 0.1667, 0.5, 0.5395], ["C", 0.3333, 0.8333, 0.5395], ["C", 0.1667, 1.0, 0.5395], ["C", 0.3333, 0.3333, 0.5395], ["C", 0.5, 0.6667, 0.5395], ["C", 0.5, 0.1667, 0.5395], ["C", 0.6667, 0.5, 0.5395], ["C", 0.8333, 0.8333, 0.5395], ["C", 0.6667, 1.0, 0.5395], ["C", 0.8333, 0.3333, 0.5395], ["C", 0.0, 0.6667, 0.5395], ["C", 0.0, 0.1667, 0.5395], ["Si", 0.1667, 0.5, 0.4974], ["Si", 0.3333, 0.8333, 0.4974], ["Si", 0.1667, 1.0, 0.4974], ["Si", 0.3333, 0.3333, 0.4974], ["Si", 0.5, 0.6667, 0.4974], ["Si", 0.5, 0.1667, 0.4974], ["Si", 0.6667, 0.5, 0.4974], ["Si", 0.8333, 0.8333, 0.4974], ["Si", 0.6667, 1.0, 0.4974], ["Si", 0.8333, 0.3333, 0.4974], ["Si", 0.0, 0.6667, 0.4974], ["Si", 0.0, 0.1667, 0.4974], ["C", 0.1667, 0.6667, 0.4834], ["C", 0.3333, 0.0, 0.4834], ["C", 0.1667, 0.1667, 0.4834], ["C", 0.3333, 0.5, 0.4834], ["C", 0.5, 0.8333, 0.4834], ["C", 0.5, 0.3333, 0.4834], ["C", 0.6667, 0.6667, 0.4834], ["C", 0.8333, 0.0, 0.4834], ["C", 0.6667, 0.1667, 0.4834], ["C", 0.8333, 0.5, 0.4834], ["C", 0.0, 0.8333, 0.4834], ["C", 0.0, 0.3333, 0.4834], ["Si", 0.1667, 0.6667, 0.4414], ["Si", 0.3333, 0.0, 0.4414], ["Si", 0.1667, 0.1667, 0.4414], ["Si", 0.3333, 0.5, 0.4414], ["Si", 0.5, 0.8333, 0.4414], ["Si", 0.5, 0.3333, 0.4414], ["Si", 0.6667, 0.6667, 0.4414], ["Si", 0.8333, 0.0, 0.4414], ["Si", 0.6667, 0.1667, 0.4414], ["Si", 0.8333, 0.5, 0.4414], ["Si", 0.0, 0.8333, 0.4414], ["Si", 0.0, 0.3333, 0.4414], ["C", 1.0, 0.5, 0.4275], ["C", 0.1667, 0.8333, 0.4275], ["C", 0.0, 0.0, 0.4275], ["C", 0.1667, 0.3333, 0.4275], ["C", 0.3333, 0.6667, 0.4275], ["C", 0.3333, 0.1667, 0.4275], ["C", 0.5, 0.5, 0.4275], ["C", 0.6667, 0.8333, 0.4275], ["C", 0.5, 1.0, 0.4275], ["C", 0.6667, 0.3333, 0.4275], ["C", 0.8333, 0.6667, 0.4275], ["C", 0.8333, 0.1667, 0.4275], ["Si", 1.0, 0.5, 0.3854], ["Si", 0.1667, 0.8333, 0.3854], ["Si", 0.0, 0.0, 0.3854], ["Si", 0.1667, 0.3333, 0.3854], ["Si", 0.3333, 0.6667, 0.3854], ["Si", 0.3333, 0.1667, 0.3854], ["Si", 0.5, 0.5, 0.3854], ["Si", 0.6667, 0.8333, 0.3854], ["Si", 0.5, 1.0, 0.3854], ["Si", 0.6667, 0.3333, 0.3854], ["Si", 0.8333, 0.6667, 0.3854], ["Si", 0.8333, 0.1667, 0.3854], ["C", 0.1667, 0.6667, 0.3714], ["C", 0.3333, 0.0, 0.3714], ["C", 0.1667, 0.1667, 0.3714], ["C", 0.3333, 0.5, 0.3714], ["C", 0.5, 0.8333, 0.3714], ["C", 0.5, 0.3333, 0.3714], ["C", 0.6667, 0.6667, 0.3714], ["C", 0.8333, 0.0, 0.3714], ["C", 0.6667, 0.1667, 0.3714], ["C", 0.8333, 0.5, 0.3714], ["C", 0.0, 0.8333, 0.3714], ["C", 0.0, 0.3333, 0.3714], ["H", 0.1667, 0.6667, 0.3476], ["H", 0.3333, 0.0, 0.3476], ["H", 0.1667, 0.1667, 0.3476], ["H", 0.3333, 0.5, 0.3476], ["H", 0.5, 0.8333, 0.3476], ["H", 0.5, 0.3333, 0.3476], ["H", 0.6667, 0.6667, 0.3476], ["H", 0.8333, 0.0, 0.3476], ["H", 0.6667, 0.1667, 0.3476], ["H", 0.8333, 0.5, 0.3476], ["H", 0.0, 0.8333, 0.3476], ["H", 0.0, 0.3333, 0.3476], ["Si", 0.9927, 0.4948, 0.9972], ["Si", 0.168, 0.8318, 0.9996], ["Si", 0.9994, 0.0036, 0.0024], ["Si", 0.1677, 0.3321, 0.9999], ["Si", 0.3339, 0.6646, 0.9983], ["Si", 0.3256, 0.1589, 0.998], ["Si", 0.4931, 0.4949, 0.0014], ["Si", 0.6632, 0.8361, 0.001], ["Si", 0.5005, 0.0037, 0.0002], ["Si", 0.6651, 0.3411, 0.9985], ["Si", 0.829, 0.6692, 0.0012], ["Si", 0.8311, 0.1649, 0.0006], ["C", 0.1637, 0.662, 0.012], ["C", 0.3324, 0.9992, 0.014], ["C", 0.1662, 0.1661, 0.0146], ["C", 0.3306, 0.499, 0.0145], ["C", 0.4972, 0.8345, 0.0137], ["C", 0.4941, 0.3282, 0.0131], ["C", 0.6611, 0.6658, 0.0144], ["C", 0.8313, 0.9994, 0.0155], ["C", 0.667, 0.1728, 0.0134], ["C", 0.832, 0.5034, 0.0136], ["C", 0.9992, 0.8341, 0.0135], ["C", 0.9993, 0.3325, 0.013], ["Si", 0.166, 0.6653, 0.0549], ["Si", 0.3334, 0.0002, 0.0558], ["Si", 0.167, 0.1668, 0.0563], ["Si", 0.3326, 0.4999, 0.0561], ["Si", 0.4991, 0.8334, 0.0558], ["Si", 0.4987, 0.3316, 0.0555], ["Si", 0.6655, 0.6664, 0.0563], ["Si", 0.833, 0.0001, 0.0567], ["Si", 0.6667, 0.1684, 0.0556], ["Si", 0.8333, 0.5005, 0.0557], ["Si", 0.0, 0.8332, 0.056], ["Si", 0.0001, 0.3336, 0.0554], ["C", 0.1667, 0.5, 0.0699], ["C", 0.3333, 0.8333, 0.0699], ["C", 0.1667, 1.0, 0.0699], ["C", 0.3333, 0.3333, 0.0699], ["C", 0.5, 0.6667, 0.0699], ["C", 0.5, 0.1667, 0.0699], ["C", 0.6667, 0.5, 0.0699], ["C", 0.8333, 0.8333, 0.0699], ["C", 0.6667, 1.0, 0.0699], ["C", 0.8333, 0.3333, 0.0699], ["C", 0.0, 0.6667, 0.0699], ["C", 0.0, 0.1667, 0.0699], ["Si", 0.1667, 0.5, 0.112], ["Si", 0.3333, 0.8333, 0.112], ["Si", 0.1667, 1.0, 0.112], ["Si", 0.3333, 0.3333, 0.112], ["Si", 0.5, 0.6667, 0.112], ["Si", 0.5, 0.1667, 0.112], ["Si", 0.6667, 0.5, 0.112], ["Si", 0.8333, 0.8333, 0.112], ["Si", 0.6667, 1.0, 0.112], ["Si", 0.8333, 0.3333, 0.112], ["Si", 0.0, 0.6667, 0.112], ["Si", 0.0, 0.1667, 0.112], ["C", 0.1667, 0.6667, 0.126], ["C", 0.3333, 0.0, 0.126], ["C", 0.1667, 0.1667, 0.126], ["C", 0.3333, 0.5, 0.126], ["C", 0.5, 0.8333, 0.126], ["C", 0.5, 0.3333, 0.126], ["C", 0.6667, 0.6667, 0.126], ["C", 0.8333, 0.0, 0.126], ["C", 0.6667, 0.1667, 0.126], ["C", 0.8333, 0.5, 0.126], ["C", 0.0, 0.8333, 0.126], ["C", 0.0, 0.3333, 0.126], ["Si", 0.1667, 0.6667, 0.168], ["Si", 0.3333, 0.0, 0.168], ["Si", 0.1667, 0.1667, 0.168], ["Si", 0.3333, 0.5, 0.168], ["Si", 0.5, 0.8333, 0.168], ["Si", 0.5, 0.3333, 0.168], ["Si", 0.6667, 0.6667, 0.168], ["Si", 0.8333, 0.0, 0.168], ["Si", 0.6667, 0.1667, 0.168], ["Si", 0.8333, 0.5, 0.168], ["Si", 0.0, 0.8333, 0.168], ["Si", 0.0, 0.3333, 0.168], ["C", 1.0, 0.5, 0.1818], ["C", 0.1667, 0.8333, 0.1818], ["C", 0.0, 0.0, 0.1818], ["C", 0.1667, 0.3333, 0.1818], ["C", 0.3333, 0.6667, 0.1818], ["C", 0.3333, 0.1667, 0.1818], ["C", 0.5, 0.5, 0.1818], ["C", 0.6667, 0.8333, 0.1818], ["C", 0.5, 1.0, 0.1818], ["C", 0.6667, 0.3333, 0.1818], ["C", 0.8333, 0.6667, 0.1818], ["C", 0.8333, 0.1667, 0.1818], ["Si", 1.0, 0.5, 0.2239], ["Si", 0.1667, 0.8333, 0.2239], ["Si", 0.0, 0.0, 0.2239], ["Si", 0.1667, 0.3333, 0.2239], ["Si", 0.3333, 0.6667, 0.2239], ["Si", 0.3333, 0.1667, 0.2239], ["Si", 0.5, 0.5, 0.2239], ["Si", 0.6667, 0.8333, 0.2239], ["Si", 0.5, 1.0, 0.2239], ["Si", 0.6667, 0.3333, 0.2239], ["Si", 0.8333, 0.6667, 0.2239], ["Si", 0.8333, 0.1667, 0.2239], ["C", 0.1667, 0.6667, 0.238], ["C", 0.3333, 0.0, 0.238], ["C", 0.1667, 0.1667, 0.238], ["C", 0.3333, 0.5, 0.238], ["C", 0.5, 0.8333, 0.238], ["C", 0.5, 0.3333, 0.238], ["C", 0.6667, 0.6667, 0.238], ["C", 0.8333, 0.0, 0.238], ["C", 0.6667, 0.1667, 0.238], ["C", 0.8333, 0.5, 0.238], ["C", 0.0, 0.8333, 0.238], ["C", 0.0, 0.3333, 0.238], ["H", 0.1667, 0.6667, 0.2618], ["H", 0.3333, 0.0, 0.2618], ["H", 0.1667, 0.1667, 0.2618], ["H", 0.3333, 0.5, 0.2618], ["H", 0.5, 0.8333, 0.2618], ["H", 0.5, 0.3333, 0.2618], ["H", 0.6667, 0.6667, 0.2618], ["H", 0.8333, 0.0, 0.2618], ["H", 0.6667, 0.1667, 0.2618], ["H", 0.8333, 0.5, 0.2618], ["H", 0.0, 0.8333, 0.2618], ["H", 0.0, 0.3333, 0.2618], ["O", 0.8249, 0.1669, 0.6448], ["O", 0.3846, 0.2515, 0.741], ["O", 0.3105, 0.8759, 0.8031], ["Al", 0.1537, 0.8984, 0.6811], ["O", 0.1344, 0.071, 0.9127], ["O", 0.055, 0.8126, 0.9128], ["Ti", 0.6283, 0.7024, 0.671], ["Al", 0.8328, 0.8534, 0.9501], ["O", 0.0628, 0.3041, 0.8567], ["Ti", 0.639, 0.1746, 0.6733], ["Ti", 0.1336, 0.7759, 0.7381], ["O", 0.9922, 0.0064, 0.9645], ["Al", 0.8265, 0.399, 0.9336], ["Al", 0.9888, 0.9982, 0.7598], ["O", 0.9628, 0.4717, 0.9618], ["O", 0.8168, 0.405, 0.6963], ["O", 0.6262, 0.0326, 0.7941], ["Al", 0.655, 0.5307, 0.9427], ["Ti", 0.5539, 0.6356, 0.8294], ["Ti", 0.8529, 0.7681, 0.8319], ["O", 0.2043, 0.5111, 0.7038], ["O", 0.404, 0.6653, 0.8153], ["O", 0.792, 0.3081, 0.8398], ["Al", 0.4401, 0.9135, 0.8851], ["O", 0.7189, 0.5929, 0.8261], ["Al", 0.2818, 0.3152, 0.7677], ["O", 0.2698, 0.4827, 0.9095], ["O", 0.7325, 0.2814, 0.7712], ["O", 0.6814, 0.8572, 0.6444], ["O", 0.5716, 0.6228, 0.9204], ["O", 0.9743, 0.5942, 0.7464], ["Ti", 0.0878, 0.3898, 0.8961], ["O", 0.4499, 0.0655, 0.7537], ["Al", 0.3538, 0.0914, 0.7184], ["O", 0.7755, 0.5231, 0.9166], ["O", 0.0113, 0.0431, 0.6468], ["O", 0.2456, 0.4516, 0.7541], ["O", 0.5158, 0.1928, 0.6973], ["O", 0.2975, 0.1341, 0.962], ["O", 0.3424, 0.3723, 0.6918], ["O", 0.0051, 0.2318, 0.9173], ["O", 0.52, 0.0376, 0.6461], ["O", 0.3619, 0.9801, 0.9098], ["O", 0.5754, 0.8981, 0.9069], ["O", 0.9345, 0.3042, 0.7428], ["Ti", 0.3837, 0.2908, 0.824], ["Ti", 0.3643, 0.6258, 0.7331], ["Al", 0.3929, 0.5501, 0.9392], ["O", 0.6575, 0.4224, 0.7421], ["O", 0.0043, 0.991, 0.7996], ["O", 0.7161, 0.2183, 0.9202], ["Ti", 0.2646, 0.7017, 0.8282], ["O", 0.9872, 0.5152, 0.6455], ["Al", 0.836, 0.5046, 0.6629], ["O", 0.7203, 0.0829, 0.6948], ["O", 0.5159, 0.0163, 0.9639], ["O", 0.9002, 0.7375, 0.8706], ["O", 0.1933, 0.3514, 0.6463], ["O", 0.4904, 0.4874, 0.9645], ["O", 0.5336, 0.8086, 0.7533], ["O", 0.9345, 0.2135, 0.8064], ["Al", 0.3137, 0.516, 0.6699], ["Ti", 0.2259, 0.9693, 0.933], ["O", 0.3204, 0.1834, 0.645], ["O", 0.6732, 0.379, 0.9624], ["Ti", 0.1622, 0.9388, 0.8054], ["O", 0.8285, 0.8793, 0.9122], ["O", 0.216, 0.2806, 0.8058], ["O", 0.1837, 0.3232, 0.964], ["O", 0.8294, 0.0239, 0.7595], ["Al", 0.8379, 0.7494, 0.7125], ["O", 0.6849, 0.3436, 0.6454], ["Ti", 0.0502, 0.1416, 0.8294], ["O", 0.1787, 0.8392, 0.9639], ["Ti", 0.6632, 0.0549, 0.9384], ["O", 0.4714, 0.6701, 0.6928], ["O", 0.4441, 0.4435, 0.8465], ["O", 0.6865, 0.5889, 0.6969], ["Ti", 0.4525, 0.9135, 0.7728], ["O", 0.5107, 0.2146, 0.8114], ["O", 0.1647, 0.848, 0.6461], ["Al", 0.1969, 0.2013, 0.6694], ["O", 0.3072, 0.7615, 0.8655], ["O", 0.5389, 0.0433, 0.8579], ["O", 0.2787, 0.7361, 0.7512], ["O", 0.6371, 0.7508, 0.8604], ["O", 0.0301, 0.7762, 0.8196], ["Ti", 0.5096, 0.4335, 0.7158], ["O", 0.3517, 0.6543, 0.9628], ["Al", 0.0999, 0.1714, 0.94], ["Ti", 0.8347, 0.4174, 0.7367], ["O", 0.981, 0.4905, 0.9006], ["O", 0.1155, 0.1822, 0.7488], ["O", 0.2737, 0.8967, 0.7092], ["O", 0.2014, 0.0719, 0.695], ["O", 0.8186, 0.143, 0.9648], ["O", 0.3173, 0.6483, 0.6454], ["O", 0.0922, 0.5417, 0.8243], ["Al", 0.7042, 0.838, 0.7667], ["O", 0.6984, 0.7871, 0.8036], ["O", 0.1319, 0.9236, 0.7606], ["O", 0.8426, 0.8094, 0.7488], ["O", 0.7984, 0.8646, 0.6914], ["O", 0.0302, 0.1955, 0.6922], ["Ti", 0.8511, 0.054, 0.6747], ["O", 0.4591, 0.3829, 0.7866], ["O", 0.5053, 0.5439, 0.6454], ["O", 0.4979, 0.5556, 0.74], ["O", 0.0047, 0.7667, 0.7028], ["O", 0.8165, 0.6491, 0.646], ["O", 0.2318, 0.0914, 0.8333], ["Al", 0.9712, 0.3609, 0.8312], ["Ti", 0.6306, 0.1521, 0.8282], ["Al", 0.9398, 0.6369, 0.8975], ["O", 0.8095, 0.6851, 0.9639], ["Al", 0.6456, 0.7811, 0.8985], ["O", 0.9653, 0.9966, 0.8569], ["Ti", 0.5456, 0.2739, 0.7693], ["Al", 0.8191, 0.1701, 0.7743], ["O", 0.6802, 0.8527, 0.9645], ["Ti", 0.0949, 0.3261, 0.7245], ["Al", 0.9908, 0.9186, 0.891]]}, "structure_after_r2scan": {"lattice_angstrom": [[9.228, 5.328, 0.0], [-9.228, 5.328, 0.0], [0.0, 0.0, 44.973]], "sites_fractional": [["Si", 0.9996, 0.5064, 0.611], ["Si", 0.1685, 0.8356, 0.6096], ["Si", 0.004, 0.0065, 0.6097], ["Si", 0.1727, 0.3359, 0.6099], ["Si", 0.3304, 0.6634, 0.6108], ["Si", 0.3328, 0.1678, 0.6093], ["Si", 0.5008, 0.5042, 0.608], ["Si", 0.6701, 0.8388, 0.6079], ["Si", 0.5027, 0.0051, 0.6099], ["Si", 0.6691, 0.3351, 0.6086], ["Si", 0.8317, 0.6666, 0.6085], ["Si", 0.8355, 0.169, 0.6089], ["C", 0.1675, 0.6686, 0.596], ["C", 0.3357, 0.0022, 0.5956], ["C", 0.1678, 0.1693, 0.5947], ["C", 0.3343, 0.5013, 0.5947], ["C", 0.4995, 0.8349, 0.597], ["C", 0.5021, 0.3361, 0.5961], ["C", 0.6677, 0.6705, 0.5947], ["C", 0.8364, 0.0038, 0.595], ["C", 0.6692, 0.1693, 0.5951], ["C", 0.8332, 0.5018, 0.5947], ["C", 0.9999, 0.8359, 0.5965], ["C", 0.0036, 0.338, 0.5975], ["Si", 0.1667, 0.6666, 0.554], ["Si", 0.3338, 0.0001, 0.5537], ["Si", 0.1666, 0.1671, 0.5533], ["Si", 0.333, 0.4998, 0.5532], ["Si", 0.4991, 0.8333, 0.554], ["Si", 0.5003, 0.3338, 0.5536], ["Si", 0.6668, 0.6672, 0.553], ["Si", 0.8342, 0.0008, 0.5532], ["Si", 0.667, 0.1671, 0.5533], ["Si", 0.8334, 0.5002, 0.5532], ["Si", 0.9999, 0.8338, 0.5538], ["Si", 0.001, 0.3345, 0.5542], ["C", 0.1667, 0.5, 0.5395], ["C", 0.3333, 0.8333, 0.5395], ["C", 0.1667, 1.0, 0.5395], ["C", 0.3333, 0.3333, 0.5395], ["C", 0.5, 0.6667, 0.5395], ["C", 0.5, 0.1667, 0.5395], ["C", 0.6667, 0.5, 0.5395], ["C", 0.8333, 0.8333, 0.5395], ["C", 0.6667, 1.0, 0.5395], ["C", 0.8333, 0.3333, 0.5395], ["C", 0.0, 0.6667, 0.5395], ["C", 0.0, 0.1667, 0.5395], ["Si", 0.1667, 0.5, 0.4974], ["Si", 0.3333, 0.8333, 0.4974], ["Si", 0.1667, 1.0, 0.4974], ["Si", 0.3333, 0.3333, 0.4974], ["Si", 0.5, 0.6667, 0.4974], ["Si", 0.5, 0.1667, 0.4974], ["Si", 0.6667, 0.5, 0.4974], ["Si", 0.8333, 0.8333, 0.4974], ["Si", 0.6667, 1.0, 0.4974], ["Si", 0.8333, 0.3333, 0.4974], ["Si", 0.0, 0.6667, 0.4974], ["Si", 0.0, 0.1667, 0.4974], ["C", 0.1667, 0.6667, 0.4834], ["C", 0.3333, 0.0, 0.4834], ["C", 0.1667, 0.1667, 0.4834], ["C", 0.3333, 0.5, 0.4834], ["C", 0.5, 0.8333, 0.4834], ["C", 0.5, 0.3333, 0.4834], ["C", 0.6667, 0.6667, 0.4834], ["C", 0.8333, 0.0, 0.4834], ["C", 0.6667, 0.1667, 0.4834], ["C", 0.8333, 0.5, 0.4834], ["C", 0.0, 0.8333, 0.4834], ["C", 0.0, 0.3333, 0.4834], ["Si", 0.1667, 0.6667, 0.4414], ["Si", 0.3333, 0.0, 0.4414], ["Si", 0.1667, 0.1667, 0.4414], ["Si", 0.3333, 0.5, 0.4414], ["Si", 0.5, 0.8333, 0.4414], ["Si", 0.5, 0.3333, 0.4414], ["Si", 0.6667, 0.6667, 0.4414], ["Si", 0.8333, 0.0, 0.4414], ["Si", 0.6667, 0.1667, 0.4414], ["Si", 0.8333, 0.5, 0.4414], ["Si", 0.0, 0.8333, 0.4414], ["Si", 0.0, 0.3333, 0.4414], ["C", 1.0, 0.5, 0.4275], ["C", 0.1667, 0.8333, 0.4275], ["C", 0.0, 0.0, 0.4275], ["C", 0.1667, 0.3333, 0.4275], ["C", 0.3333, 0.6667, 0.4275], ["C", 0.3333, 0.1667, 0.4275], ["C", 0.5, 0.5, 0.4275], ["C", 0.6667, 0.8333, 0.4275], ["C", 0.5, 1.0, 0.4275], ["C", 0.6667, 0.3333, 0.4275], ["C", 0.8333, 0.6667, 0.4275], ["C", 0.8333, 0.1667, 0.4275], ["Si", 1.0, 0.5, 0.3854], ["Si", 0.1667, 0.8333, 0.3854], ["Si", 0.0, 0.0, 0.3854], ["Si", 0.1667, 0.3333, 0.3854], ["Si", 0.3333, 0.6667, 0.3854], ["Si", 0.3333, 0.1667, 0.3854], ["Si", 0.5, 0.5, 0.3854], ["Si", 0.6667, 0.8333, 0.3854], ["Si", 0.5, 1.0, 0.3854], ["Si", 0.6667, 0.3333, 0.3854], ["Si", 0.8333, 0.6667, 0.3854], ["Si", 0.8333, 0.1667, 0.3854], ["C", 0.1667, 0.6667, 0.3714], ["C", 0.3333, 0.0, 0.3714], ["C", 0.1667, 0.1667, 0.3714], ["C", 0.3333, 0.5, 0.3714], ["C", 0.5, 0.8333, 0.3714], ["C", 0.5, 0.3333, 0.3714], ["C", 0.6667, 0.6667, 0.3714], ["C", 0.8333, 0.0, 0.3714], ["C", 0.6667, 0.1667, 0.3714], ["C", 0.8333, 0.5, 0.3714], ["C", 0.0, 0.8333, 0.3714], ["C", 0.0, 0.3333, 0.3714], ["H", 0.1667, 0.6667, 0.3476], ["H", 0.3333, 0.0, 0.3476], ["H", 0.1667, 0.1667, 0.3476], ["H", 0.3333, 0.5, 0.3476], ["H", 0.5, 0.8333, 0.3476], ["H", 0.5, 0.3333, 0.3476], ["H", 0.6667, 0.6667, 0.3476], ["H", 0.8333, 0.0, 0.3476], ["H", 0.6667, 0.1667, 0.3476], ["H", 0.8333, 0.5, 0.3476], ["H", 0.0, 0.8333, 0.3476], ["H", 0.0, 0.3333, 0.3476], ["Si", 0.9929, 0.4914, 0.9974], ["Si", 0.1678, 0.8284, 1.0], ["Si", 0.9988, 0.9999, 0.0026], ["Si", 0.1693, 0.3306, 0.9998], ["Si", 0.3349, 0.661, 0.998], ["Si", 0.3237, 0.1567, 0.9978], ["Si", 0.4949, 0.4925, 0.0019], ["Si", 0.6642, 0.8333, 0.0009], ["Si", 0.5004, 0.0004, 0.0002], ["Si", 0.6649, 0.3361, 0.999], ["Si", 0.8295, 0.6657, 0.0014], ["Si", 0.8308, 0.1619, 0.0007], ["C", 0.1644, 0.6592, 0.0119], ["C", 0.3324, 0.9975, 0.0135], ["C", 0.1652, 0.1636, 0.0146], ["C", 0.3319, 0.4968, 0.0146], ["C", 0.4975, 0.8318, 0.0134], ["C", 0.494, 0.3248, 0.0132], ["C", 0.6622, 0.6639, 0.0145], ["C", 0.8314, 0.9969, 0.0154], ["C", 0.6666, 0.1691, 0.0135], ["C", 0.8319, 0.5002, 0.0137], ["C", 0.9995, 0.8311, 0.0136], ["C", 0.9999, 0.3297, 0.0128], ["Si", 0.1662, 0.6646, 0.0549], ["Si", 0.3335, 0.0001, 0.0557], ["Si", 0.1668, 0.1664, 0.0562], ["Si", 0.3327, 0.4996, 0.0561], ["Si", 0.4992, 0.8327, 0.0557], ["Si", 0.4984, 0.3306, 0.0556], ["Si", 0.6655, 0.6662, 0.0563], ["Si", 0.833, 0.9997, 0.0567], ["Si", 0.6666, 0.1677, 0.0557], ["Si", 0.8333, 0.5, 0.0557], ["Si", 1.0, 0.8326, 0.0561], ["Si", 0.0003, 0.3329, 0.0553], ["C", 0.1667, 0.5, 0.0699], ["C", 0.3333, 0.8333, 0.0699], ["C", 0.1667, 1.0, 0.0699], ["C", 0.3333, 0.3333, 0.0699], ["C", 0.5, 0.6667, 0.0699], ["C", 0.5, 0.1667, 0.0699], ["C", 0.6667, 0.5, 0.0699], ["C", 0.8333, 0.8333, 0.0699], ["C", 0.6667, 1.0, 0.0699], ["C", 0.8333, 0.3333, 0.0699], ["C", 0.0, 0.6667, 0.0699], ["C", 0.0, 0.1667, 0.0699], ["Si", 0.1667, 0.5, 0.112], ["Si", 0.3333, 0.8333, 0.112], ["Si", 0.1667, 1.0, 0.112], ["Si", 0.3333, 0.3333, 0.112], ["Si", 0.5, 0.6667, 0.112], ["Si", 0.5, 0.1667, 0.112], ["Si", 0.6667, 0.5, 0.112], ["Si", 0.8333, 0.8333, 0.112], ["Si", 0.6667, 1.0, 0.112], ["Si", 0.8333, 0.3333, 0.112], ["Si", 0.0, 0.6667, 0.112], ["Si", 0.0, 0.1667, 0.112], ["C", 0.1667, 0.6667, 0.126], ["C", 0.3333, 0.0, 0.126], ["C", 0.1667, 0.1667, 0.126], ["C", 0.3333, 0.5, 0.126], ["C", 0.5, 0.8333, 0.126], ["C", 0.5, 0.3333, 0.126], ["C", 0.6667, 0.6667, 0.126], ["C", 0.8333, 0.0, 0.126], ["C", 0.6667, 0.1667, 0.126], ["C", 0.8333, 0.5, 0.126], ["C", 0.0, 0.8333, 0.126], ["C", 0.0, 0.3333, 0.126], ["Si", 0.1667, 0.6667, 0.168], ["Si", 0.3333, 0.0, 0.168], ["Si", 0.1667, 0.1667, 0.168], ["Si", 0.3333, 0.5, 0.168], ["Si", 0.5, 0.8333, 0.168], ["Si", 0.5, 0.3333, 0.168], ["Si", 0.6667, 0.6667, 0.168], ["Si", 0.8333, 0.0, 0.168], ["Si", 0.6667, 0.1667, 0.168], ["Si", 0.8333, 0.5, 0.168], ["Si", 0.0, 0.8333, 0.168], ["Si", 0.0, 0.3333, 0.168], ["C", 1.0, 0.5, 0.1818], ["C", 0.1667, 0.8333, 0.1818], ["C", 0.0, 0.0, 0.1818], ["C", 0.1667, 0.3333, 0.1818], ["C", 0.3333, 0.6667, 0.1818], ["C", 0.3333, 0.1667, 0.1818], ["C", 0.5, 0.5, 0.1818], ["C", 0.6667, 0.8333, 0.1818], ["C", 0.5, 1.0, 0.1818], ["C", 0.6667, 0.3333, 0.1818], ["C", 0.8333, 0.6667, 0.1818], ["C", 0.8333, 0.1667, 0.1818], ["Si", 1.0, 0.5, 0.2239], ["Si", 0.1667, 0.8333, 0.2239], ["Si", 0.0, 0.0, 0.2239], ["Si", 0.1667, 0.3333, 0.2239], ["Si", 0.3333, 0.6667, 0.2239], ["Si", 0.3333, 0.1667, 0.2239], ["Si", 0.5, 0.5, 0.2239], ["Si", 0.6667, 0.8333, 0.2239], ["Si", 0.5, 1.0, 0.2239], ["Si", 0.6667, 0.3333, 0.2239], ["Si", 0.8333, 0.6667, 0.2239], ["Si", 0.8333, 0.1667, 0.2239], ["C", 0.1667, 0.6667, 0.238], ["C", 0.3333, 0.0, 0.238], ["C", 0.1667, 0.1667, 0.238], ["C", 0.3333, 0.5, 0.238], ["C", 0.5, 0.8333, 0.238], ["C", 0.5, 0.3333, 0.238], ["C", 0.6667, 0.6667, 0.238], ["C", 0.8333, 0.0, 0.238], ["C", 0.6667, 0.1667, 0.238], ["C", 0.8333, 0.5, 0.238], ["C", 0.0, 0.8333, 0.238], ["C", 0.0, 0.3333, 0.238], ["H", 0.1667, 0.6667, 0.2618], ["H", 0.3333, 0.0, 0.2618], ["H", 0.1667, 0.1667, 0.2618], ["H", 0.3333, 0.5, 0.2618], ["H", 0.5, 0.8333, 0.2618], ["H", 0.5, 0.3333, 0.2618], ["H", 0.6667, 0.6667, 0.2618], ["H", 0.8333, 0.0, 0.2618], ["H", 0.6667, 0.1667, 0.2618], ["H", 0.8333, 0.5, 0.2618], ["H", 0.0, 0.8333, 0.2618], ["H", 0.0, 0.3333, 0.2618], ["O", 0.8247, 0.155, 0.6458], ["O", 0.3958, 0.2215, 0.7412], ["O", 0.326, 0.8402, 0.8018], ["Al", 0.1604, 0.8766, 0.6807], ["O", 0.141, 0.0453, 0.9128], ["O", 0.0726, 0.79, 0.9105], ["Ti", 0.6515, 0.6849, 0.6682], ["Al", 0.8363, 0.8484, 0.9499], ["O", 0.0739, 0.2733, 0.8567], ["Ti", 0.6517, 0.1634, 0.6725], ["Ti", 0.1504, 0.7463, 0.7362], ["O", 0.9927, 0.0001, 0.9649], ["Al", 0.8262, 0.3822, 0.9345], ["Al", 0.0058, 0.9705, 0.759], ["O", 0.9634, 0.4648, 0.9621], ["O", 0.8226, 0.3741, 0.6954], ["O", 0.6409, 0.999, 0.793], ["Al", 0.6603, 0.5211, 0.9429], ["Ti", 0.5685, 0.6009, 0.8302], ["Ti", 0.8681, 0.7342, 0.8306], ["O", 0.223, 0.4865, 0.7036], ["O", 0.4198, 0.6293, 0.8153], ["O", 0.8072, 0.276, 0.8394], ["Al", 0.4502, 0.8903, 0.8842], ["O", 0.7322, 0.5576, 0.827], ["Al", 0.2984, 0.2873, 0.7674], ["O", 0.2747, 0.4647, 0.9094], ["O", 0.7469, 0.2487, 0.7701], ["O", 0.6906, 0.8465, 0.645], ["O", 0.572, 0.6052, 0.9206], ["O", 0.9916, 0.5652, 0.7447], ["Ti", 0.093, 0.3619, 0.8966], ["O", 0.4668, 0.0375, 0.7524], ["Al", 0.3633, 0.0675, 0.7169], ["O", 0.7842, 0.512, 0.9173], ["O", 0.0116, 0.0314, 0.6464], ["O", 0.2689, 0.4267, 0.7535], ["O", 0.5266, 0.1872, 0.6973], ["O", 0.2858, 0.1301, 0.9611], ["O", 0.3544, 0.3448, 0.6915], ["O", 0.0248, 0.2089, 0.9187], ["O", 0.5249, 0.0301, 0.6465], ["O", 0.3746, 0.9613, 0.9085], ["O", 0.5855, 0.8812, 0.9067], ["O", 0.9522, 0.2781, 0.7424], ["Ti", 0.4018, 0.2576, 0.8235], ["Ti", 0.3916, 0.5979, 0.7314], ["Al", 0.3917, 0.5346, 0.9403], ["O", 0.6738, 0.3942, 0.7423], ["O", 0.0244, 0.9639, 0.7987], ["O", 0.715, 0.2039, 0.9195], ["Ti", 0.2834, 0.6703, 0.8277], ["O", 0.9788, 0.5162, 0.6464], ["Al", 0.8251, 0.4963, 0.6652], ["O", 0.7241, 0.0621, 0.6948], ["O", 0.5133, 0.0095, 0.9637], ["O", 0.9098, 0.7121, 0.87], ["O", 0.199, 0.338, 0.6468], ["O", 0.4952, 0.4808, 0.9652], ["O", 0.5501, 0.7735, 0.7541], ["O", 0.9502, 0.1852, 0.8056], ["Al", 0.3301, 0.5032, 0.6681], ["Ti", 0.2329, 0.947, 0.9311], ["O", 0.3215, 0.1666, 0.6445], ["O", 0.6729, 0.3674, 0.9624], ["Ti", 0.1774, 0.9064, 0.8042], ["O", 0.8359, 0.8543, 0.9114], ["O", 0.2328, 0.2485, 0.8057], ["O", 0.1948, 0.3238, 0.9641], ["O", 0.8453, 0.9935, 0.7596], ["Al", 0.8479, 0.7213, 0.7125], ["O", 0.6835, 0.3355, 0.646], ["Ti", 0.0635, 0.115, 0.8285], ["O", 0.18, 0.8332, 0.9641], ["Ti", 0.6611, 0.0422, 0.9386], ["O", 0.4918, 0.6466, 0.6922], ["O", 0.4591, 0.4083, 0.8467], ["O", 0.7104, 0.5551, 0.6942], ["Ti", 0.4666, 0.8832, 0.7712], ["O", 0.531, 0.1863, 0.8103], ["O", 0.1671, 0.8374, 0.6452], ["Al", 0.1968, 0.1782, 0.6686], ["O", 0.3225, 0.734, 0.8649], ["O", 0.5511, 0.0117, 0.856], ["O", 0.2998, 0.7135, 0.7483], ["O", 0.6403, 0.7176, 0.861], ["O", 0.0441, 0.7433, 0.8187], ["Ti", 0.5213, 0.3929, 0.7126], ["O", 0.3545, 0.6469, 0.9626], ["Al", 0.133, 0.159, 0.9424], ["Ti", 0.8487, 0.3872, 0.7354], ["O", 0.9836, 0.4628, 0.9009], ["O", 0.1303, 0.1557, 0.7487], ["O", 0.2859, 0.8758, 0.7074], ["O", 0.2069, 0.0491, 0.6948], ["O", 0.8141, 0.1401, 0.9648], ["O", 0.3206, 0.637, 0.6462], ["O", 0.1094, 0.5123, 0.8239], ["Al", 0.7213, 0.8088, 0.7677], ["O", 0.7183, 0.7563, 0.8045], ["O", 0.1478, 0.892, 0.7597], ["O", 0.8568, 0.7787, 0.749], ["O", 0.8069, 0.8383, 0.6919], ["O", 0.0354, 0.1709, 0.6925], ["Ti", 0.8524, 0.0319, 0.674], ["O", 0.475, 0.3534, 0.7865], ["O", 0.503, 0.5272, 0.645], ["O", 0.5206, 0.5231, 0.7371], ["O", 0.0146, 0.7404, 0.7021], ["O", 0.8052, 0.6438, 0.6453], ["O", 0.2532, 0.0561, 0.832], ["Al", 0.9864, 0.3323, 0.8309], ["Ti", 0.6483, 0.1201, 0.8266], ["Al", 0.9483, 0.6119, 0.8973], ["O", 0.8108, 0.6793, 0.964], ["Al", 0.6514, 0.761, 0.8985], ["O", 0.9816, 0.9715, 0.8559], ["Ti", 0.5618, 0.245, 0.7682], ["Al", 0.8368, 0.1425, 0.7729], ["O", 0.6841, 0.8498, 0.9641], ["Ti", 0.1144, 0.3024, 0.7239], ["Al", 0.9988, 0.8935, 0.8905]]}, "definitions": "The barrier for holes is the channel's valence edge less the insulator's, and that for electrons is the insulator's conduction edge less the channel's. By our own rule, the glass's valence edge passes over one filled level for every 20 anions, which in oxides usually puts it 0.2 to 0.7 eV under the highest, and with nitrogen can put it further. Its conduction edge passes over up to as many empty levels that are spread over fewer than ten atoms.", "run_times": ["r²SCAN and HSE06 on the channel's crystal (8 atoms): 8 s on 16 vCPUs (Intel Xeon).", "melt, quench and vibrations of the glass with PET-MAD, 6 runs (110 atoms): 818 to 1,363 s each on 4 vCPUs (Intel Xeon).", "r²SCAN relaxation of the glass in the DFT code, 6 runs (110 atoms): 114 to 442 s each on 16 vCPUs (AMD EPYC, Intel Xeon).", "levels of the glass in the DFT code, once with HSE06 and twice with dielectric-dependent PBE0, 6 runs (110 atoms): 258 to 387 s each on 16 vCPUs (AMD EPYC, Intel Xeon).", "melt and quench of the insulator on the channel with PET-MAD, 10 runs (290 atoms): 735 to 1,549 s each on 16 vCPUs (AMD EPYC, Intel Xeon).", "r²SCAN relaxation of the stack in the DFT code, 10 runs (386 atoms): 196 to 386 s each on 16 vCPUs (AMD EPYC)."]}